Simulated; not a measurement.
{"formula": "K2InGaBr4", "space_group": "P2/m", "property": "Bader charges", "method": {"name": "r²SCAN+rVV10, with Bader's analysis of the density", "program": "our DFT code", "known_error": "In our tests on over 100 crystals, our DFT code's and VASP's mean charges of an element differed by 0.01 e in the median, and by about 0.3 e at most, in perchlorates, where our DFT code's match a calculation with all the electrons."}, "notes": ["A Bader charge is not an oxidation state: in a salt it's usually smaller, and in an alloy it also counts how the atoms share the space.", "Our own script averages the atoms' charges, and gives any maximum of the density on a bond between two like atoms of a non-metal or metalloid to those atoms.", "The remaining notes are on the crystal's structure and ground state.", "The gap of a halide in r²SCAN+rVV10 is typically 25 to 35% too narrow, by our tests."], "values": {"mean_charges_e": {"K": 0.83, "In": 0.71, "Ga": 0.68, "Br": -0.76}, "mean_basin_volumes_Å3": {"K": 21.7, "In": 31.4, "Ga": 25.9, "Br": 43.0}}, "structure": {"cell": {"a": 7.939, "b": 4.575, "c": 7.953, "beta": 109.35}, "sites": [["K", "1a", 0, 0, 0], ["K", "1f", 0, 0.5, 0.5], ["In", "1e", 0.5, 0.5, 0], ["Ga", "1g", 0.5, 0, 0.5], ["Br", "2m", 0.2498, 0, 0.7418], ["Br", "2n", 0.2554, 0.5, 0.2594]], "relaxed_in": "r²SCAN+rVV10", "starting_structure": "a calculated one from the Alexandria database"}, "ground_state": {"method": "r²SCAN+rVV10", "program": "our DFT code", "energy_above_hull_meV_per_atom": 103, "magnetic_order": "none"}, "run_times": {"this_property": ["Our DFT code, r²SCAN+rVV10 single point with Bader charges (8 atoms, 128 k-points): 31 s on 4 vCPUs (Intel Xeon)."]}}